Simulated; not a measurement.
{"formula": "Hg2Ni2OF6", "space_group": "Fd-3m", "property": "relaxed structure and formation energy", "method": {"name": "r²SCAN+U (U = 2.4 eV on Ni)", "program": "dft", "known_error": "On oxides and halides with a U in our tests, it missed measured formation enthalpies by 0.03 eV per atom and volumes by 1% on average. Its competing phases and elements may have used any of our builds. Put on one zero, their energies agreed within 0.13 meV per atom in nine of ten, but about one magnetic run in fifty ended in another state."}, "notes": ["A learned potential took the relaxation's first steps, and DFT finished it. No distortion of lower symmetry was looked for, except any that an order of spins or orbitals brings, so the crystal may be unstable against one.", "The values with spin–orbit coupling rest on a further run, with no atom moved and the spins started along c. All the others leave it out.", "The hull is built from a list of measured and predicted phases of these elements, in the same method. Most of those were relaxed by a learned potential and then loosely by DFT, which in a few left the potential's cell as it was.", "The energies of the metals with a U, and of O₂, F₂ and Cl₂, each have a shift that is fitted to measured formation enthalpies.", "In our tests on fluorides of Cr and Co, the method favoured the metal's higher valence by about 0.2 eV per metal atom, which bears on the energy above the hull.", "Our list of phases has no other structure of this formula, so none was compared.", "In our tests on five chlorides and bromides, the gap in r²SCAN with a U was up to 1.5 eV too narrow. We have tested no fluoride, whose gap may be several eV too narrow.", "With spin–orbit coupling a gap in r²SCAN+U is usually too narrow, so it needn't be nearer the real one than the gap without.", "r²SCAN+U can choose the wrong magnetic order, or give one to a crystal that really has none."], "structure": {"origin_choice": 2, "cell": {"a": 10.363}, "sites": [["Hg", "16c", 0, 0, 0], ["Ni", "16d", 0.5, 0.5, 0.5], ["O", "8a", 0.125, 0.125, 0.125], ["F", "48f", 0.426, 0.125, 0.125]], "relaxed_in": "r²SCAN+U (U = 2.4 eV on Ni)", "before_relaxation": {"source": "a measured one from the Crystallography Open Database", "space_group": "Fd-3m", "origin_choice": 2, "cell": {"a": 10.326}, "sites": [["Hg", "16c", 0, 0, 0], ["Ni", "16d", 0.5, 0.5, 0.5], ["O", "8a", 0.125, 0.125, 0.125], ["F", "48f", 0.4335, 0.125, 0.125]]}}, "values": {"formation_energy_eV_per_atom": -1.842, "energy_above_hull_meV_per_atom": 0, "band_gap_eV": 1.09, "gap_is_direct": true, "least_direct_gap_eV": 1.09, "density_g_per_cm3": 7.74, "volume_Å3_per_atom": 12.65, "magnetic_order": "antiferromagnetic", "kind_of_order_is_decided_in_this_method": true, "net_moment_μB_per_formula_unit": 0.0, "formation_energy_with_spin_orbit_eV_per_atom": -1.832, "band_gap_with_spin_orbit_eV": 0.99, "dimensions_of_bonding": 3, "is_polar": false, "nearest_neighbours_Å": {"Ni–F": 1.99, "Hg–O": 2.24}, "neighbours": {"Hg": "2 O at 2.24 Å (180° apart) and 6 F at 2.58 Å", "Ni": "6 F at 1.99 Å [NiF₆ octahedron, angles 85 to 95°]", "O": "4 Hg at 2.24 Å", "F": "2 Ni at 1.99 Å (135° apart) and 2 Hg at 2.58 Å"}, "shortest_distances_of_other_pairs_Å": {"Hg–Hg": 3.66, "Hg–Ni": 3.66, "Ni–Ni": 3.66}, "lowest_mixture_of_other_formulas": [{"formula": "NiF2", "space_group": "P4_2/mnm", "share_of_atoms": 0.545, "formation_energy_eV_per_atom": -2.309, "structure_is_from": "the Materials Project"}, {"formula": "Hg2OF2", "space_group": "Cmcm", "share_of_atoms": 0.455, "formation_energy_eV_per_atom": -1.19, "structure_is_from": "our own calculations"}], "energy_above_that_mixture_meV_per_atom": -42}, "measured": ["Measured at an unlisted temperature: a = 10.326 Å (Bernard et al., Journal of Solid State Chemistry 14, 328, 1975; COD 1534257). The relaxed volume is 1.1% larger. In the measured cell, the relaxed fractional coordinates put every atom within 0.08 Å of its measured place.", "Measured: volume 12.51 Å³/atom (diffraction)."], "notes_on_the_results": {"notes": ["Through its 2 O and 6 F, Hg shares edges with 6 Hg and 6 Ni. Through its 6 F, Ni shares edges with 6 Hg, and corners with 6 Ni (Ni–F–Ni 135°).", "The formation energy is relative to solid Hg, Ni's fitted energy, O₂'s fitted energy and F₂'s fitted energy.", "The relaxed crystal is itself among the listed phases, one from the Materials Project, and the Materials Project or the COD lists a sample in its space group.", "Occupations of the d shells' natural orbitals, out of 1 for each spin, with U = 2.4 eV on Ni: Ni, majority 1.00 × 5 and minority 1.00 × 3, 0.11, 0.10.", "The band gap is direct, at Γ."]}, "run_times": {"relaxation_and_ground_state": ["r²SCAN+U single point, 6 runs (22 atoms): from 11 s (4×4×4 k-mesh, light settings) to 29 s (4×4×4 k-mesh, spin-polarised, light settings) on 4 vCPUs (AMD EPYC), summing to 2.0 min.", "r²SCAN+U single point, 3 runs (spin-polarised): from 15 s (22 atoms, 5×5×5 k-mesh) to 26 s (44 atoms, 32 k-points, light settings) on 16 vCPUs (AMD EPYC), summing to 64 s.", "r²SCAN+U relaxation (22 atoms, 3×3×3 k-mesh, spin-polarised, 4 steps): 21 s on 4 vCPUs (AMD EPYC).", "r²SCAN+U single point with band energies, 2 runs (22 atoms, 5×5×5 k-mesh, spin-polarised): 15 s (bands at 4 k-points) and 24 s (bands at 51 k-points) on 16 vCPUs (AMD EPYC).", "r²SCAN+U single point with band energies (22 atoms, 3×3×3 k-mesh, bands at 9 k-points, spin-polarised): 29 s on 4 vCPUs (AMD EPYC).", "r²SCAN+U+SOC single point with band energies, 2 runs (22 atoms, 3×3×3 k-mesh): 1.9 min (bands at 9 k-points) and 6.1 min (with a search for the band edges over many further k-points) on 16 vCPUs (AMD EPYC).", "Together these used 2.8 vCPU-hours."]}}